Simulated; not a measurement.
{"formula": "Cu5Au3Zn3", "space_group": "Cm", "property": "Mössbauer parameters", "of": {"nucleus": "197Au"}, "method": {"name": "r²SCAN", "program": "dft", "known_error": "Those of linear gold(I) were 11 to 38% too small, and those of square-planar gold(III) up to 1.9 mm/s off, most of all where the measured one is near zero."}, "notes": ["Spin–orbit coupling is left out, which can move the gradients at and beside Au. In our tests it moved some heavy elements' by next to nothing, and Bi's in Bi₂Se₃ by over half.", "The line was fitted to shifts from −1.47 to +2.45 mm/s, so one outside that range may be further off."], "caution": "Some of these results are doubtful; see the notes after them.", "values": {"sites": {"Au1": {"isomer_shift_mm_per_s": null, "quadrupole_splitting_mm_per_s": -0.45, "Vzz_1e21_V_per_m2": -4.27, "asymmetry": 0.04, "Vzz_axis": "at 23° to its shortest bond (to Cu)"}, "Au2": {"isomer_shift_mm_per_s": null, "quadrupole_splitting_mm_per_s": 2.14, "Vzz_1e21_V_per_m2": 19.9, "asymmetry": 0.27, "Vzz_axis": "at 69° to its shortest bond (to Zn)"}}}, "structure": {"cell": {"a": 7.533, "b": 10.114, "c": 4.477, "beta": 113.62}, "sites": [["Cu", "2a", 0, 0, 0], ["Cu", "4b", 0.1643, 0.3648, 0.6125], ["Cu", "4b", 0.2987, 0.1305, 0.3899], ["Au", "2a", 0.6924, 0, 0.1319], ["Au", "4b", 0.4755, 0.2331, 0.9969], ["Zn", "2a", 0.3046, 0, 0.8989], ["Zn", "4b", 0.4928, 0.363, 0.5092]], "relaxed_in": "r²SCAN", "starting_structure": "a calculated one from the Alexandria database"}, "ground_state": {"method": "r²SCAN", "program": "dft", "energy_above_hull_meV_per_atom": 67, "magnetic_order": "none"}, "notes_on_the_results": {"notes": ["The parameters are for atoms at rest. Velocities are for the γ ray of 77.3 keV. The splitting has the sign of eQVzz, for the ground level's tabulated quadrupole moment Q of +547 mb (Stone, IAEA, INDC(NDS)-0833, 2021). A site's number counts its element's sites in the structure's order.", "At Au1 the isomer shift comes out as +2.88 mm/s.", "At Au1, a coarser mesh of k-points changes the quadrupole splitting by 0.03 mm/s.", "At Au2 the isomer shift comes out as +2.65 mm/s.", "By Löwdin's projections in the DFT code, Au1's d orbitals hold 9.77 electrons, and dxy + dx²−y² − (dxz + dyz)/2 − dz² is 0.00, with z along the axis of Vzz; Au2's d orbitals hold 9.77 electrons, and dxy + dx²−y² − (dxz + dyz)/2 − dz² is −0.04, with z along the axis of Vzz. These counts move charge from anions to cations, so they compare only between sites with like neighbours, and to about 0.03 electron. A positive imbalance makes Vzz more positive, but uneven p orbitals, which aren't counted, often outweigh it.", "The isomer shift is against a source in Pt, from the density at the nucleus by a straight line that is fitted to the measured shifts of 12 sites. It misses those by nearly a fifth of their range, so the shift isn't given as a value."]}, "run_times": {"this_property": ["r²SCAN single point with electric field gradients (11 atoms, 1,400 k-points): 36 s on 16 vCPUs (Intel Xeon).", "r²SCAN single point with electric field gradients on a coarser k-mesh as a check (11 atoms, 624 k-points): 1.9 min on 4 vCPUs (Intel Xeon).", "r²SCAN single point (11 atoms, 624 k-points): 42 s on 16 vCPUs (AMD EPYC).", "Together these used 28 vCPU-minutes."]}}